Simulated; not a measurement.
{"formula": "Hf3Zr2Ge3", "space_group": "P6_3/mcm", "property": "relaxed structure and formation energy", "method": {"name": "r²SCAN", "program": "dft", "known_error": "On alloys and other crystals with few anions or none in our tests, it missed measured formation enthalpies by 0.05 eV per atom and volumes by 1.5% on average. Its competing phases and elements may have used any of our builds. Put on one zero, their energies agreed within 0.13 meV per atom in nine of ten, but about one magnetic run in fifty ended in another state."}, "notes": ["A learned potential took the relaxation's first steps, and DFT finished it. No distortion of lower symmetry was looked for, except any that an order of spins or orbitals brings, so the crystal may be unstable against one.", "The values with spin–orbit coupling rest on a further run, with no atom moved. All the others leave it out.", "The hull is built from a list of measured and predicted phases of these elements, in the same method. Most of those were relaxed by a learned potential and then loosely by DFT, which in a few left the potential's cell as it was.", "In our tests the cohesive energies of 22 transition metals missed by 0.4 eV per atom on average, and a compound carries its elements' errors in proportion.", "The states at the Fermi level are averaged over about 0.1 eV.", "The formation energy is relative to hcp Hf, ω-Zr (lower in r²SCAN than its usual form) and diamond Ge.", "Our list of phases has no other structure of this formula, so none was compared."], "values": {"formation_energy_eV_per_atom": -0.781, "energy_above_hull_meV_per_atom": 27, "cohesive_energy_eV_per_atom": 6.04, "band_gap_eV": 0.0, "states_at_fermi_level_per_eV_per_atom": 0.41, "unenhanced_sommerfeld_coefficient_mJ_per_K2_per_mol_of_atoms": 0.95, "density_g_per_cm3": 10.06, "volume_Å3_per_atom": 19.31, "magnetic_order": "none", "formation_energy_with_spin_orbit_eV_per_atom": -0.781, "band_gap_with_spin_orbit_eV": 0.0, "states_at_fermi_level_with_spin_orbit_per_eV_per_atom": 0.42, "dimensions_of_bonding": 3, "is_polar": false, "nearest_neighbours_Å": {"Hf–Ge": 2.73, "Zr–Zr": 2.78}, "neighbours": {"Hf": "5 Ge (2 at 2.73, 1 at 2.88 and 2 at 2.98 Å), 4 Zr at 3.34 Å and 6 Hf (4 at 3.44 and 2 at 3.51 Å)", "Zr": "2 Zr at 2.78 Å, 6 Ge at 2.85 Å and 6 Hf at 3.34 Å", "Ge": "5 Hf (2 at 2.73, 1 at 2.88 and 2 at 2.98 Å) and 4 Zr at 2.85 Å"}, "shortest_distances_of_other_pairs_Å": {"Ge–Ge": 3.32}, "lowest_mixture_of_other_formulas": [{"formula": "HfZr2Ge2", "space_group": "P4/mbm", "share_of_atoms": 0.625, "formation_energy_eV_per_atom": -0.862, "structure_is_from": "Alexandria"}, {"formula": "Hf2Ge", "space_group": "I4/mcm", "share_of_atoms": 0.375, "formation_energy_eV_per_atom": -0.718, "structure_is_from": "the Materials Project"}], "energy_above_that_mixture_meV_per_atom": 27}, "structure": {"cell": {"a": 8.009, "c": 5.561}, "sites": [["Hf", "6g", 0.2531, 0, 0.25], ["Zr", "4d", "1/3", "2/3", 0], ["Ge", "6g", 0.6131, 0, 0.25]], "relaxed_in": "r²SCAN", "before_relaxation": {"source": "a calculated one, made by putting other elements into a structure from the Materials Project or the Crystallography Open Database and relaxing it with the learned potential PET-OMat", "space_group": "P6_3/mcm", "cell": {"a": 8.057, "c": 5.544}, "sites": [["Hf", "6g", 0.2513, 0, 0.25], ["Zr", "4d", "1/3", "2/3", 0], ["Ge", "6g", 0.6125, 0, 0.25]]}}, "notes_on_the_results": {"notes": ["No lower state came from starting with parallel or opposed spins."]}, "run_times": {"relaxation_and_ground_state": ["The learned potential PET-MAD, first guess at the structure, which DFT may not use (16 atoms): 12 s on 4 vCPUs (Intel Xeon).", "r²SCAN single point, 10 runs (16 atoms): from 9 s (175 k-points, light settings) to 80 s (175 k-points, spin-polarised, light settings) on 4 vCPUs, summing to 5.8 min.", "r²SCAN single point, 3 runs (spin-polarised, light settings): from 7 s (16 atoms, 175 k-points) to 58 s (32 atoms, 126 k-points) on 16 vCPUs, summing to 1.9 min.", "r²SCAN relaxation, 2 runs (16 atoms): 17 s (175 k-points, 3 steps) and 23 s (324 k-points, 4 steps) on 4 vCPUs (AMD EPYC 9R45).", "r²SCAN single point with band energies (16 atoms, 175 k-points, bands at 78 k-points): 76 s on 4 vCPUs (Intel Xeon Platinum 8488C).", "r²SCAN single point with density of states (16 atoms, 96 k-points, 768-point k-mesh for the density of states): 24 s on 4 vCPUs (AMD EPYC 9R45).", "r²SCAN+SOC single point with density of states (16 atoms, 96 k-points, 768-point k-mesh for the density of states): 2.2 min on 4 vCPUs (Intel Xeon 6975P-C).", "Together these used 73 vCPU-minutes."]}}